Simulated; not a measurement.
{"formula": "RbReO2F4", "space_group": "P-42_1m", "property": "orbital make-up of the electronic states", "method": {"name": "r²SCAN+rVV10, with Löwdin's projections of the states", "program": "our DFT code", "known_error": "In our tests on 61 crystals, our DFT code and VASP agreed within 0.05 eV on a centre and 1 point on a share nine times in ten, but another choice of orbitals often changes a share by 10 to 60% of itself, and typically moves a centre by 0.1 eV, or by 0.3 for an early metal's d and 0.7 for a metal's p."}, "notes": ["Our DFT code projects the states on free atoms' orbitals, made orthogonal by Löwdin's method, and our own script averages over energy, so counts and shares are approximate.", "A shell's centre is the mean energy of the middle 80% of its filled states, over all its element's atoms, and its marks are the means around their 10% and 90% points. Its count includes its share of the bonds, so a formally empty shell has one too.", "What a shell has below the lowest energy that is counted, as in the 2s bands of N, O and F, is left out, so its count can be short.", "Energies are from the valence-band top, and states are counted down to −12 eV, or −17 for Rb 4p. A shell may have gaps between its marks, so its centre is a mean and needn't be a level. Weight in a distant band can pull a mark far out, and the centre too.", "The shares of the highest filled and the lowest empty state are means over any states that are degenerate with them. Those within 0.3 eV can differ, since a flatter band nearby can outweigh that state.", "The rest of the states lies in shells that aren't named, such as most elements' outer s, or in no orbital, as between the atoms. Most metals' empty p shells aren't projected on, so their neighbours' counts and shares take in part of that weight.", "These states are calculated without spin–orbit coupling, which would split Rb 4p and Re 5d.", "The remaining notes are on the crystal's structure and ground state.", "The crystal lies 14 meV per atom above another structure of this formula, one built by analogy with a form of LiReO₂F₄, in space group Cm.", "The gap of a halide in r²SCAN+rVV10 is typically 25 to 35% too narrow, by our tests.", "With spin–orbit coupling a gap in r²SCAN+rVV10 is usually too narrow, so it needn't be nearer the real one than the gap without."], "caution": "The crystal's structure or ground state is in some doubt; see the notes after the results.", "values": {"filled_shells": {"Rb 4p": {"electrons_per_atom": 6.0, "centre_eV": -7.04, "lower_mark_eV": -7.2, "upper_mark_eV": -6.2}, "Re 5d": {"electrons_per_atom": 3.7, "centre_eV": -4.47, "lower_mark_eV": -5.2, "upper_mark_eV": -2.6}, "O 2p": {"electrons_per_atom": 4.5, "centre_eV": -1.76, "lower_mark_eV": -4.5, "upper_mark_eV": 0.0}, "F 2p": {"electrons_per_atom": 5.6, "centre_eV": -2.33, "lower_mark_eV": -4.9, "upper_mark_eV": -1.0}}, "shares_within_0.3_eV_of_the_valence_band_top_percent": {"O 2p": 80, "F 2p": 20, "the rest": 1}, "shares_within_0.3_eV_of_the_conduction_band_bottom_percent": {"Re 5d": 55, "O 2p": 27, "F 2p": 15, "the rest": 4}, "shares_of_the_highest_filled_state_percent": {"O 2p": 78, "F 2p": 21, "the rest": 1}, "shares_of_the_lowest_empty_state_percent": {"Re 5d": 55, "O 2p": 25, "F 2p": 16, "the rest": 4}}, "structure": {"cell": {"a": 5.705, "c": 9.448}, "sites": [["Rb", "2c", 0, 0.5, 0.1169], ["Re", "2c", 0, 0.5, 0.686], ["O", "4e", 0.1639, 0.6639, 0.5752], ["F", "4e", 0.1549, 0.6549, 0.8522], ["F", "4e", 0.2714, 0.7714, 0.281]], "relaxed_in": "r²SCAN+rVV10", "starting_structure": "a calculated one, made by putting other elements into a structure from the Materials Project or the Crystallography Open Database and relaxing it with the learned potential PET-OMat"}, "ground_state": {"method": "r²SCAN+rVV10", "program": "our DFT code", "energy_above_hull_meV_per_atom": 14, "magnetic_order": "none"}, "notes_on_the_results": {"notes": ["The highest energy at which Rb 4p holds most of the states is −6.92 eV, and the next band begins 1.40 eV above that.", "The remaining notes are on the crystal's structure and ground state.", "The crystal's relaxation moved far from the starting structure."]}, "run_times": {"this_property": ["Our DFT code, r²SCAN+rVV10 single point with density of states (16 atoms, 75 k-points, 600-point k-mesh for the density of states): 38 s on 16 vCPUs (AMD EPYC)."]}}